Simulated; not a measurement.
{"material": "amorphous SiO₂/largely crystalline HfO₂ with an oxide layer of 50% Mg and 50% Sc", "family": "dipole layers between amorphous silica and largely crystalline hafnia", "design": {"dopant": "Sc", "codopant": "Mg", "share": 50}, "added_cations_1e14_per_cm2": {"Mg": 3.63, "Sc": 3.63}, "method": "Learned potentials made this structure. NEP89 quenched the two films, and PET-MAD relaxed them, and then, with every mass set to 25 u, melted the middle of the stack at 5000 K, held it at 3200 K for 4.5 ps, cooled it to 1400 K in 9 ps and then to 100 K, and relaxed it. r²SCAN at 500 eV (PAW, Γ point, dipole correction) then relaxed it for up to 12 steps, towards 0.12 eV/Å. Atoms tagged 0 stayed where the potentials put them, and those tagged 2 moved as one body. The undoped stacks' and crystalline oxides' values were calculated beforehand in the DFT code, with the same PAW files. A threshold shift is the vacuum step of a blank, which is the same stack with a layer of HfO₂, less this stack's.", "check_against_measurements": "This method missed its check: for six elements, differences between mean shifts were 0.32 V off, where 0.25 was allowed and predicting no change gives 0.44. That supports a large change's direction, and not its size. The other quantities are unchecked. Measured with Sc alone, in other stacks: −0.05 V for a whole film of its oxide, with fixed charge taken out (Adachi et al., ECS Transactions 11(4), 157, 2007).", "limits": "There is no silicon channel, gate metal or fixed charge, and the layer was put at the interface by hand. The potentials have no explicit long-range electrostatics. PET-MAD's energies favour large dipoles more than r²SCAN's do, so it probably exaggerates differences between layers. The slab's free faces can set its gap. The melt's height is fixed by an assumed volume for each oxide, which the added thickness mostly repeats.", "note": "This is one small glass. Its step scatters from glass to glass by 0.6 to 1.2 V, depending on the layer, so only the mean of many is a prediction. A state's shares are as the DFT code divides it among the atoms, and another division would give other shares.", "zero_of_the_shifts": "The blank only adds HfO₂ to HfO₂, which should shift nothing, yet its vacuum step lies 0.26 ± 0.05 V from that of the stack with no layer, for an unknown cause. So the zero of these shifts is unsure by about that much, and those from the blank were mostly more negative than the measured ones.", "threshold_shift_of_all_cells_V": {"mean": -0.277, "standard_error": 0.072, "cells": 128, "mean_from_the_stack_with_no_layer": -0.012}, "r2SCAN": {"vacuum_step_hafnia_less_silica_eV": -1.261, "slab_gap_eV": 3.899, "highest_filled_state_shares": {"Si": 0.0, "O": 0.95, "Hf": 0.05, "Sc": 0.0, "Mg": 0.0}, "lowest_empty_state_shares": {"Si": 0.0, "O": 0.25, "Hf": 0.06, "Sc": 0.67, "Mg": 0.01}, "threshold_shift_V": -0.522, "largest_force_left_eV_per_angstrom": 0.08, "dopants": {"Mg": {"effective_coordination_number": 4.28, "oxygen_bond_angstrom": 2.035, "share_of_its_oxygens_on_Si": 0.71, "share_of_its_oxygens_on_Hf": 0.5}, "Sc": {"effective_coordination_number": 4.86, "oxygen_bond_angstrom": 2.079, "share_of_its_oxygens_on_Si": 0.3, "share_of_its_oxygens_on_Hf": 0.9}}, "Si_O_Si_bridges": 41, "oxygens_on_one_Si": 14, "O_O_bonds": 0}, "structure_from_the_learned_potentials": {"cell_angstrom": [10.5, 10.5, 29.0], "elements": "Si Si Si O O Si O Si O O O O O Si O Si O Si O O O Si O O Si O O O O O Si Si Si O Si Si O Si O O O O Si O Si O O O O O Si Si O O O Si Si O O O Si O O Si O O O O O O O O O O Hf O Hf Hf Hf O O Hf O O O O O O Hf Hf O Hf Hf O O Hf Hf O O Hf Hf Hf O O O Hf O Hf O Hf Hf O O O O O Hf O O Hf O O O O O O O O O O Hf O O O O O Hf O O Hf O O O Hf O Sc Mg O Mg O O Sc O Sc Sc O O O Mg O Mg O", "tags": "011111111000010101011101111100100011001111100111110000000001000010010111211122221121122112212122121221212111221211121122111121211211222121222221111111111111111111", "positions_angstrom": [[6.223, 4.49, 6.786], [6.357, 4.597, 9.836], [8.294, 2.472, 10.898], [2.839, 5.351, 11.718], [1.01, 9.415, 16.001], [1.419, 5.871, 11.048], [0.857, 4.894, 9.865], [1.961, 2.561, 13.456], [0.031, 8.809, 11.616], [4.187, 0.811, 6.135], [7.568, 8.087, 6.237], [6.368, 3.982, 8.313], [7.666, 4.291, 6.038], [5.091, 0.086, 14.584], [9.73, 7.758, 7.718], [5.75, 3.121, 15.63], [4.166, 2.169, 8.329], [9.44, 3.254, 13.571], [9.373, 4.705, 7.972], [8.772, 2.347, 12.43], [2.496, 1.779, 12.161], [3.392, 0.44, 11.85], [4.89, 8.663, 6.59], [1.683, 1.501, 14.652], [7.743, 8.808, 14.58], [6.964, 6.094, 10.309], [7.854, 8.381, 16.173], [6.64, 9.062, 10.761], [3.679, 10.112, 8.428], [10.27, 10.38, 7.445], [7.247, 10.222, 9.711], [9.988, 9.17, 8.459], [6.169, 7.696, 7.046], [6.127, 0.39, 8.61], [6.186, 7.58, 10.203], [4.365, 5.817, 11.335], [9.416, 6.224, 5.688], [9.2, 7.764, 6.183], [9.511, 3.055, 10.03], [0.462, 6.046, 12.346], [6.492, 9.811, 14.335], [9.49, 2.283, 14.88], [1.296, 8.781, 10.67], [8.571, 9.499, 9.136], [10.389, 3.931, 8.984], [4.656, 7.284, 10.652], [7.762, 1.01, 10.531], [7.092, 3.552, 10.816], [1.889, 7.276, 10.47], [9.273, 9.417, 14.374], [9.216, 4.729, 6.342], [3.746, 9.859, 6.808], [6.428, 7.874, 8.669], [5.076, 3.48, 6.18], [2.205, 9.547, 6.268], [0.645, 10.102, 6.112], [0.906, 2.618, 6.443], [0.977, 9.071, 9.079], [0.717, 1.18, 5.64], [4.796, 4.693, 10.241], [3.995, 2.358, 6.709], [5.842, 6.102, 6.747], [2.51, 2.918, 6.317], [4.596, 0.791, 9.091], [4.447, 0.871, 10.688], [0.59, 2.769, 8.063], [10.373, 3.712, 5.766], [2.475, 9.754, 11.285], [10.183, 8.895, 5.417], [4.222, 9.764, 15.736], [5.381, 1.641, 14.999], [5.24, 5.819, 12.674], [9.713, 4.602, 21.761], [7.584, 3.156, 18.942], [4.261, 4.754, 18.221], [2.228, 3.578, 18.349], [0.964, 0.468, 22.054], [6.213, 8.376, 23.151], [2.709, 3.129, 23.153], [6.213, 9.85, 21.762], [4.603, 3.205, 19.433], [8.97, 2.362, 16.816], [6.212, 1.877, 21.568], [1.168, 4.406, 15.998], [2.72, 8.804, 17.763], [4.461, 1.833, 23.526], [0.963, 1.838, 23.526], [4.386, 8.506, 19.702], [6.288, 1.87, 19.487], [9.713, 3.131, 23.153], [2.714, 9.852, 21.767], [9.746, 7.593, 19.518], [6.21, 3.128, 23.153], [0.448, 1.459, 17.048], [0.963, 7.086, 23.527], [9.716, 8.38, 23.155], [4.451, 9.939, 18.143], [2.713, 1.88, 21.568], [2.753, 6.15, 17.812], [4.462, 0.466, 22.053], [4.46, 5.714, 22.046], [7.654, 9.827, 18.042], [6.216, 7.126, 21.564], [4.358, 5.965, 19.924], [7.959, 1.833, 23.524], [1.067, 10.199, 18.103], [0.153, 6.979, 14.818], [2.836, 2.015, 19.517], [7.964, 7.083, 23.52], [0.962, 5.719, 22.05], [6.114, 7.28, 19.429], [0.959, 4.28, 23.58], [8.488, 0.52, 16.688], [2.932, 0.975, 17.722], [2.861, 3.756, 14.068], [4.461, 4.274, 23.574], [0.84, 5.098, 17.906], [0.939, 5.981, 19.828], [9.719, 1.882, 21.57], [2.714, 8.378, 23.153], [5.881, 4.335, 14.596], [2.875, 6.566, 14.7], [9.917, 6.625, 17.702], [7.736, 0.48, 19.8], [7.961, 4.275, 23.575], [8.014, 5.952, 19.878], [9.715, 9.852, 21.766], [7.868, 8.364, 19.522], [4.405, 3.504, 16.56], [6.212, 4.6, 21.761], [2.686, 7.418, 19.484], [9.742, 9.244, 18.07], [4.464, 7.081, 23.52], [2.712, 7.129, 21.566], [9.723, 7.132, 21.567], [1.223, 0.794, 19.8], [7.962, 5.714, 22.049], [1.036, 8.599, 19.643], [2.71, 4.602, 21.764], [7.962, 0.464, 22.053], [4.465, 9.523, 23.578], [7.961, 9.524, 23.579], [0.965, 9.528, 23.583], [1.23, 5.466, 14.224], [7.782, 7.483, 13.627], [9.846, 8.148, 16.199], [9.798, 7.745, 13.022], [9.722, 3.963, 17.855], [7.086, 5.579, 13.526], [0.573, 3.452, 13.194], [7.164, 3.19, 16.429], [2.173, 2.526, 16.381], [8.824, 4.686, 13.795], [7.913, 4.892, 18.244], [2.699, 8.368, 15.74], [6.014, 0.714, 17.825], [4.392, 0.654, 19.889], [6.03, 5.748, 17.972], [4.209, 5.157, 14.155], [4.192, 0.04, 13.214], [10.446, 0.445, 15.09], [5.967, 8.637, 17.868]]}, "structure_after_r2SCAN": {"cell_angstrom": [10.5, 10.5, 29.0], "elements": "Si Si Si O O Si O Si O O O O O Si O Si O Si O O O Si O O Si O O O O O Si Si Si O Si Si O Si O O O O Si O Si O O O O O Si Si O O O Si Si O O O Si O O Si O O O O O O O O O O Hf O Hf Hf Hf O O Hf O O O O O O Hf Hf O Hf Hf O O Hf Hf O O Hf Hf Hf O O O Hf O Hf O Hf Hf O O O O O Hf O O Hf O O O O O O O O O O Hf O O O O O Hf O O Hf O O O Hf O Sc Mg O Mg O O Sc O Sc Sc O O O Mg O Mg O", "tags": "011111111000010101011101111100100011001111100111110000000001000010010111211122221121122112212122121221212111221211121122111121211211222121222221111111111111111111", "positions_angstrom": [[6.223, 4.49, 6.786], [6.344, 4.607, 9.82], [8.244, 2.473, 10.847], [2.866, 5.311, 11.767], [0.781, 9.094, 16.016], [1.434, 5.765, 11.091], [0.891, 4.811, 9.888], [1.879, 2.264, 13.432], [0.064, 8.684, 11.667], [4.187, 0.811, 6.135], [7.568, 8.087, 6.237], [6.368, 3.982, 8.313], [7.666, 4.291, 6.038], [4.936, -0.323, 14.586], [9.73, 7.758, 7.718], [5.605, 2.682, 15.708], [4.166, 2.169, 8.329], [9.386, 2.979, 13.605], [9.373, 4.705, 7.972], [8.628, 2.304, 12.39], [2.43, 1.561, 12.11], [3.396, 0.275, 11.807], [4.89, 8.663, 6.59], [1.582, 1.168, 14.588], [7.603, 8.418, 14.53], [6.984, 6.084, 10.271], [7.662, 7.97, 16.114], [6.657, 9.055, 10.758], [3.679, 10.112, 8.428], [10.27, 10.38, 7.445], [7.236, 10.209, 9.693], [9.988, 9.17, 8.459], [6.169, 7.696, 7.046], [6.127, 0.39, 8.61], [6.206, 7.567, 10.218], [4.406, 5.745, 11.41], [9.416, 6.224, 5.688], [9.2, 7.764, 6.183], [9.477, 3.072, 10.021], [0.453, 5.846, 12.387], [6.314, 9.367, 14.287], [9.352, 1.827, 14.754], [1.287, 8.68, 10.652], [8.571, 9.499, 9.136], [10.389, 3.931, 8.984], [4.729, 7.25, 10.823], [7.752, 1.012, 10.469], [7.042, 3.549, 10.808], [1.828, 7.163, 10.446], [9.124, 9.062, 14.353], [9.216, 4.729, 6.342], [3.746, 9.859, 6.808], [6.428, 7.874, 8.669], [5.076, 3.48, 6.18], [2.205, 9.547, 6.268], [0.645, 10.102, 6.112], [0.906, 2.618, 6.443], [0.977, 9.071, 9.079], [0.717, 1.18, 5.64], [4.783, 4.718, 10.208], [3.995, 2.358, 6.709], [5.842, 6.102, 6.747], [2.51, 2.918, 6.317], [4.596, 0.791, 9.091], [4.453, 0.81, 10.691], [0.59, 2.769, 8.063], [10.373, 3.712, 5.766], [2.519, 9.586, 11.211], [10.183, 8.895, 5.417], [3.981, 9.326, 15.644], [5.302, 1.194, 15.083], [5.269, 5.543, 12.741], [9.389, 4.079, 21.752], [7.149, 2.858, 19.376], [3.96, 4.275, 18.242], [1.928, 3.069, 18.331], [0.64, -0.056, 22.045], [5.889, 7.852, 23.142], [2.385, 2.606, 23.144], [5.889, 9.326, 21.752], [4.265, 2.695, 19.422], [8.873, 1.915, 16.682], [5.888, 1.354, 21.559], [0.916, 3.96, 15.982], [2.446, 8.295, 17.72], [4.137, 1.309, 23.517], [0.639, 1.314, 23.517], [4.102, 7.999, 19.661], [5.967, 1.393, 19.504], [9.388, 2.608, 23.144], [2.39, 9.329, 21.758], [9.44, 7.091, 19.504], [5.886, 2.604, 23.144], [0.244, 1.03, 16.976], [0.639, 6.562, 23.518], [9.392, 7.857, 23.146], [4.185, 9.437, 18.116], [2.389, 1.356, 21.558], [2.44, 5.631, 17.835], [4.138, -0.058, 22.044], [4.136, 5.19, 22.037], [7.381, 9.396, 18.046], [5.892, 6.602, 21.555], [4.051, 5.461, 19.928], [7.634, 1.309, 23.515], [0.813, 9.703, 18.099], [0.343, 6.788, 14.905], [2.541, 1.508, 19.522], [7.64, 6.559, 23.511], [0.638, 5.195, 22.041], [5.865, 6.79, 19.41], [0.635, 3.756, 23.57], [8.211, 0.154, 16.738], [2.666, 0.486, 17.714], [2.758, 3.475, 14.024], [4.137, 3.75, 23.565], [0.526, 4.604, 17.918], [0.612, 5.465, 19.826], [9.395, 1.358, 21.56], [2.389, 7.854, 23.144], [5.829, 3.864, 14.633], [2.851, 6.114, 14.766], [9.709, 6.185, 17.649], [7.431, 0.016, 19.796], [7.637, 3.752, 23.566], [7.72, 5.529, 19.839], [9.391, 9.329, 21.757], [7.596, 7.924, 19.514], [4.213, 3.064, 16.554], [5.888, 4.076, 21.752], [2.399, 6.916, 19.475], [9.474, 8.786, 18.044], [4.14, 6.557, 23.51], [2.387, 6.606, 21.557], [9.399, 6.608, 21.558], [0.91, 0.306, 19.774], [7.637, 5.191, 22.039], [0.753, 8.096, 19.615], [2.385, 4.078, 21.755], [7.638, -0.06, 22.044], [4.141, 8.999, 23.569], [7.637, 9.001, 23.57], [0.641, 9.004, 23.574], [1.165, 5.102, 14.276], [7.764, 7.098, 13.582], [9.649, 7.746, 16.212], [9.786, 7.524, 12.998], [9.403, 3.445, 17.922], [7.07, 5.2, 13.622], [0.49, 3.146, 13.178], [6.959, 2.767, 16.641], [1.965, 2.056, 16.422], [8.878, 4.413, 14.05], [7.552, 4.296, 18.278], [2.39, 7.905, 15.68], [5.718, 0.242, 17.822], [4.082, 0.134, 19.885], [5.714, 5.27, 17.974], [4.19, 4.772, 14.15], [4.134, -0.182, 13.17], [10.383, 0.034, 14.956], [5.724, 8.154, 17.843]]}, "run_times": ["melt and quench of 2 cells with the learned potential PET-MAD, 64 runs (162 atoms): 2,001 to 4,975 s each on 4 vCPUs (AMD EPYC, Intel Xeon).", "r²SCAN relaxation, 128 runs (162 atoms): 108 to 693 s each on 16 vCPUs (AMD EPYC, Intel Xeon).", "HSE06 single point, 4 runs (162 atoms): 415 to 692 s each on 16 vCPUs (AMD EPYC)."]}